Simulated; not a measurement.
{"formula": "BiSeI", "space_group": "Pnma", "property": "refractive index and optical absorption", "method": {"name": "r²SCAN+rVV10 by independent particles, moved to HSE06's gap, without excitons, local fields, phonons or spin–orbit coupling", "program": "dft", "known_error": "In our tests on 54 crystals with direct gaps over 1.2 eV, it missed the refractive index measured below the gap by 3% on average, while Abbe numbers were about a quarter too high, and absorption near the edge was often only half the measured."}, "notes": ["Local fields would lower the index and the absorption most for light polarised perpendicular to its chains. If p, d or f levels of Bi and I form a band edge, spin–orbit coupling mixes them, which can brighten a weak or forbidden transition, though not one that parity forbids, and can shrink the spread between polarisations.", "The onsets share the error of HSE06's gap. In our tests on 56 compounds of Tl, Pb or Bi, HSE06 without spin–orbit coupling missed the measured gap by 0.5 eV on average, and was usually too wide.", "Coordinates of k are in the reciprocal axes of the conventional cell.", "The remaining notes are on the crystal's structure and ground state.", "Without spin–orbit coupling, the gap in r²SCAN+rVV10 of a compound of Pb, Bi or Po can be far wider than the real one, as it is in PbTe and Bi₂Te₃.", "With spin–orbit coupling a gap in r²SCAN+rVV10 is usually too narrow, so it needn't be nearer the real one than the gap without."], "caution": "Some of these results are doubtful; see the notes after them.", "values": {"refractive_index_at_long_wavelengths": 3.13, "electronic_permittivity": 9.78, "refractive_index_at_589_nm": 3.71, "refractive_index_at_589_nm_by_polarisation": {"along a": 3.4, "along b": 3.92, "along c": 3.8}, "birefringence_at_long_wavelengths": 0.333, "birefringence_at_589_nm": 0.521, "abbe_number": null, "onset_of_direct_absorption_at_1_per_μm_eV": 2.23, "onset_above_band_gap_eV": 0.07, "onset_of_direct_absorption_at_10_per_μm_eV": 2.6, "direct_absorption_at_589_nm_per_μm": 0, "efficiency_of_an_ideal_solar_cell_0.5_μm_thick_by_direct_absorption_percent": 17.2}, "structure": {"cell": {"a": 8.795, "b": 4.226, "c": 10.663}, "sites": [["Bi", "4c", 0.1256, 0.25, 0.1285], ["Se", "4c", 0.3313, 0.25, 0.4511], ["I", "4c", 0.0152, 0.25, 0.6735]], "relaxed_in": "r²SCAN+rVV10", "starting_structure": "a measured one from the Crystallography Open Database"}, "measured": ["The measured optical gap is about 1.29 eV, at an unstated temperature, by diffuse reflectance, on a single crystal, taken here to be of the form with space group Pnma (Xiao et al., Journal of Crystal Growth, 2019).", "A measured optical gap includes the effect of vibrations, which usually narrow it, by as much as 1 eV in the widest gaps. The exciton's binding lowers it too, and only some calculations include that. It can lie above a calculated one where the gap is indirect or forbidden, or where it is read from a Tauc plot, which depends on the kind of transition that is assumed."], "ground_state": {"method": "r²SCAN+rVV10", "program": "dft", "energy_above_hull_meV_per_atom": 0, "magnetic_order": "none"}, "notes_on_the_results": {"notes": ["Every transition is moved up by 0.36 eV, which makes the least direct gap 2.20 eV, as in HSE06. The band gap in HSE06 is 2.17 eV, and without phonons nothing is absorbed between the two.", "The transition across r²SCAN+rVV10's least direct gap, at a point near k = (0.28, 0, 0.36), is weak: its Kane energy 2|p|²/m is 0.91 eV, as a mean over polarisations (0.34 along a, 0.00 along b and 2.4 along c). The first transition at that point whose mean Kane energy is 1 eV or more lies 0.50 eV higher.", "Some polarisation reaches 1 per μm at 2.20 eV, and at 2.48 eV all of them do, a spread of 0.28 eV. By axis, it is first reached at 2.31 eV along a, 2.48 eV along b and 2.20 eV along c.", "Up to 9 eV, the mean ε₂, smoothed, has a peak of 21 at 3.9 eV.", "The mean index rises by 0.7853 from 656 to 486 nm, for an Abbe number of 3.5, which doesn't count, since the crystal absorbs at or near those wavelengths.", "Sunlight (AM1.5G) offers 11.2 mA/cm² above the band gap of 2.17 eV, of which a film 500 nm thick on a mirror, with no reflection at its front, absorbs 10.0. With only the radiative loss of a perfect absorber with that gap, a film's efficiency would be 17.2%.", "Spin–orbit coupling, which is left out, narrows the least direct gap by 0.77 eV, and may move the onsets by as much. The absorption at 589 nm could then be much stronger. A solar cell's efficiency could be far from this one."]}, "run_times": {"this_property": ["HSE06 single point with band energies (12 atoms, 32 k-points, bands at 4 k-points): 32 s on 16 vCPUs (AMD EPYC).", "r²SCAN+rVV10 single point with independent-particle optics, 2 runs (12 atoms, 40 k-points): 32 s (1 k-point for the optics, 24 empty bands) and 10 min (69 empty bands) on 4 vCPUs (AMD EPYC).", "Together these used 51 vCPU-minutes."]}}